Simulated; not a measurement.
{"formula": "HoRh4B4", "space_group": "P4_2/nmc", "property": "Bader charges", "method": {"name": "r²SCAN, with Bader's analysis of the density", "program": "our DFT code", "known_error": "In our tests on ten compounds of lanthanides with 4f in the core, our DFT code's charge on the lanthanide was 0.03 to 0.08 e higher than VASP's, and no other element's differed by more."}, "notes": ["A Bader charge is not an oxidation state: in a salt it's usually smaller, and in an alloy it also counts how the atoms share the space.", "Our own script averages the atoms' charges, and gives any maximum of the density on a bond between two like atoms of a non-metal or metalloid to those atoms.", "Electrons between the atoms, as in an electride, count as an atom's unless the density has a maximum there.", "The remaining notes are on the crystal's structure and ground state.", "Ho is calculated as trivalent, with its 4f electrons held in the core, so their moment and levels are left out. Its PAW file is pslibrary's, regenerated with an added f projector that was set by agreement with VASP."], "structure": {"origin_choice": 2, "cell": {"a": 5.3, "c": 7.398}, "sites": [["Ho", "2a", 0.75, 0.25, 0.75], ["Rh", "8g", 0.25, 0.5015, 0.6041], ["B", "8g", 0.25, 0.0801, 0.8995]], "relaxed_in": "r²SCAN", "starting_structure": "a calculated one from the Materials Project"}, "values": {"mean_charges_e": {"Ho": 1.78, "Rh": -0.34, "B": -0.11}, "mean_basin_volumes_Å3": {"Ho": 14.0, "Rh": 14.7, "B": 7.8}}, "ground_state": {"method": "r²SCAN", "program": "our DFT code", "energy_above_hull_meV_per_atom": 16, "magnetic_order_without_4f_moments": "none"}, "run_times": {"this_property": ["Our DFT code, r²SCAN single point with Bader charges (18 atoms, 490 k-points): 22 s on 16 vCPUs (AMD EPYC)."]}}